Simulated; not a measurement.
{"formula": "MgMn2V4O12", "space_group": "C2", "property": "band gap", "method": {"name": "HSE06, without phonons or spin–orbit coupling", "program": "dft", "known_error": "In our tests on 44 magnetic insulators of 3d metals, HSE06 missed the measured gap, mostly an edge of absorption, by 0.7 eV on average, and was usually too wide."}, "notes": ["Whether the gap is direct is judged in the zone of the magnetic cell, which is twice as large as the crystal's primitive cell and folds its bands.", "HSE06 can hold up moments and open a false gap in a compound that is really a metal, as many with one d electron or a mixed valence are.", "The remaining notes are on the crystal's structure and ground state.", "r²SCAN+U can choose the wrong magnetic order, or give one to a crystal that really has none."], "structure": {"cell": {"a": 10.759, "b": 8.959, "c": 5.654, "beta": 113.76}, "sites": [["Mg", "2a", 0, -0.0051, 0], ["Mn", "2a", 0, 0.3547, 0], ["Mn", "2b", 0, 0.179, 0.5], ["V", "4c", 0.2055, 0.8512, 0.4476], ["V", "4c", 0.21, 0.6588, 0.9543], ["O", "4c", 0.1079, 0.1617, 0.9134], ["O", "4c", 0.1224, 0.3488, 0.4191], ["O", "4c", 0.126, 0.0193, 0.4134], ["O", "4c", 0.1419, 0.4978, 0.9803], ["O", "4c", 0.1425, 0.8057, 0.1144], ["O", "4c", 0.1491, 0.7348, 0.6238]], "relaxed_in": "r²SCAN+U (U = 1.7 eV on Mn and 1 eV on V)", "starting_structure": "a calculated one from the Materials Project"}, "values": {"band_gap_eV": 2.28, "gap_type": "direct", "least_direct_gap_eV": 2.28, "sizes_of_the_largest_moments_within_atomic_spheres_μB": {"Mn": 4.21, "V": 0.71}}, "ground_state": {"method": "r²SCAN+U", "program": "dft", "energy_above_hull_meV_per_atom": 87, "band_gap_eV": 1.03, "magnetic_order": "antiferromagnetic"}, "run_times": {"this_property": ["HSE06 single point with band energies (38 atoms, 16 k-points, bands at 4 k-points, spin-polarised): 75 s on 32 vCPUs (AMD EPYC)."]}}